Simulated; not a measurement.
{"formula": "MgCdZn2O4", "space_group": "I-42m", "property": "elastic stiffness", "method": {"name": "r²SCAN, from the stresses under strains of about 1% with the atoms relaxed, at 0 K", "program": "dft", "known_error": "In our tests of r²SCAN on semiconductors and insulators without moments, the bulk modulus was typically 6% from the measured one (167 crystals), and the shear modulus 4%, mostly too high (57)."}, "notes": ["The constants are the independent ones, in Voigt's notation, with x along a and y in the plane of a and b.", "The first three moduli are a polycrystal's, as Hill's means of Reuss's and Voigt's bounds, and they give the sound speeds and the Debye temperature. The hydrostatic bulk modulus is a single crystal's, in the limit of zero pressure. The minimum conductivity is Cahill's estimate of what vibrations alone would carry in the same solid fully disordered, at high temperature, and isn't the crystal's.", "An elastically stable crystal can still have unstable vibrations.", "The remaining notes are on the crystal's structure and ground state.", "The gap of an oxide of Zn, Cd, In or tetravalent Sn in r²SCAN is often half the real one."], "caution": "Some of these results are doubtful; see the notes after them.", "structure": {"cell": {"a": 4.715, "c": 9.195}, "sites": [["Mg", "2a", 0, 0, 0], ["Cd", "2b", 0, 0, 0.5], ["Zn", "4d", 0, 0.5, 0.25], ["O", "8i", 0.2293, 0.2293, 0.1334]], "relaxed_in": "r²SCAN", "starting_structure": "a calculated one from the Alexandria database"}, "values": {"bulk_modulus_GPa": 131, "shear_modulus_GPa": 35.0, "young_modulus_GPa": 96.3, "poisson_ratio": 0.38, "elastically_stable": true, "elastic_constants_GPa": {"C11": 159, "C12": 122, "C13": 119, "C33": 143, "C44": 55.9, "C66": 59.0}, "density_g_per_cm3": 5.39, "hydrostatic_bulk_modulus_GPa": 131, "bulk_modulus_bounds_GPa": [131, 132], "shear_modulus_bounds_GPa": [29.0, 40.9], "universal_anisotropy_index": 2.1, "bulk_over_shear_modulus": 3.75, "young_moduli_along_x_y_z_GPa": [51.6, 51.6, 42.2], "linear_compressibilities_along_x_y_z_per_TPa": [2.03, 2.03, 3.59], "longitudinal_sound_speed_km_per_s": 5.74, "transverse_sound_speed_km_per_s": 2.55, "mean_sound_speed_km_per_s": 2.87, "debye_temperature_K": 366, "minimum_lattice_thermal_conductivity_W_per_m_K": 1.1}, "ground_state": {"method": "r²SCAN", "program": "dft", "energy_above_hull_meV_per_atom": 72, "magnetic_order": "none"}, "notes_on_the_results": {"notes": ["The crystal is so anisotropic that its polycrystal's shear modulus, and what follows from that, is only a rough guide."]}, "run_times": {"this_property": ["r²SCAN relaxation in a fixed cell for the elastic constants, 2 runs (8 atoms, 200 k-points, 4 steps): 9 to 10 s each on 16 vCPUs (AMD EPYC).", "r²SCAN relaxation in a fixed cell for the elastic constants, 3 runs (8 atoms, 200 k-points): from 10 s (2 steps) to 25 s (4 steps) on 4 vCPUs, summing to 59 s.", "Together these used 9.0 vCPU-minutes."]}}